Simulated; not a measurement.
{"formula": "Cs4KLiFe2F12", "space_group": "R-3m", "property": "pair of antisites", "of": {"defect": "Cs and K on each other's sites", "charge": 0}, "method": {"name": "r²SCAN+U (U = 2.5 eV on Fe) supercell, relaxed in a fixed cell", "program": "dft", "known_error": "It wasn't checked against measurement; in our tests larger cells changed it by up to 0.52 eV, and may change it by more where the two atoms aren't neighbours or leave their sites."}, "notes": ["Two nearby atoms of unlike elements, from among Cs, Fe, K and Li, were exchanged in an antiferromagnetic supercell of 60 atoms that repeats every 10.9 Å, and all atoms were relaxed in the fixed cell.", "Only the neutral defect was calculated, though in a crystal with a gap a charged one may cost less.", "An element's sites are numbered in the order in which the structure lists them.", "The remaining notes are on the crystal's structure and ground state.", "In our tests on five chlorides and bromides, the gap in r²SCAN with a U was up to 1.5 eV too narrow. We have tested no fluoride, whose gap may be several eV too narrow.", "r²SCAN+U can choose the wrong magnetic order, or give one to a crystal that really has none."], "caution": "Some of these results are doubtful; see the notes after them.", "values": {"energy_to_exchange_two_nearby_atoms_eV": 1.19}, "structure": {"cell": {"a": 6.344, "c": 30.877}, "sites": [["Cs", "6c", 0, 0, 0.1333], ["Cs", "6c", 0, 0, 0.2855], ["K", "3a", 0, 0, 0], ["Li", "3b", 0, 0, 0.5], ["Fe", "6c", 0, 0, 0.4159], ["F", "18h", 0.1384, 0.8616, 0.4565], ["F", "18h", 0.1457, 0.8543, 0.6184]], "relaxed_in": "r²SCAN+U (U = 2.5 eV on Fe)", "starting_structure": "a calculated one from the Materials Project"}, "ground_state": {"method": "r²SCAN+U", "program": "dft", "energy_above_hull_meV_per_atom": 0, "magnetic_order": "antiferromagnetic", "kind_of_order_is_decided_in_this_method": false}, "notes_on_the_results": {"notes": ["The cheapest pair that stays exchanged is Cs2–K (3.95 Å), whose exchange takes 1.19 eV.", "The mean distance to the atoms that were nearest to each site goes from 3.22 to 3.20 Å with K on Cs2's site (12 F, which end at 2.78 to 3.95 Å) and from 2.54 to 2.71 Å with Cs on K's site (6 F). Those atoms are each site's nearest before the swap, and needn't be so afterwards.", "The crystal's gap in r²SCAN+U is 4.02 eV, and the swap leaves no level deep in it, and no free electrons or holes. Its filled levels lie up to about 0.1 eV above the valence band.", "With a U, electrons can settle in several states. Those beside the swap weren't fully searched, and no start moved an electron between atoms, so a lower state may have been missed.", "One Cs lies 6.7 Å away, about as far as the supercell reaches, yet its bond to one F, which is 5.0 Å from the defect, goes from 3.20 to 3.32 Å. So the distortion may be that of the defect and its copies together, and a lone one's may differ. A learned potential (PET-OMat) gave DFT its first guesses, and found no other low minimum by pushing the atoms around this pair, leaving aside any in which it goes back. Also relaxed: Fe–Li (2.60 Å), 0.14 eV higher; Cs1–K (4.12 Å), 0.20 eV higher; K–Li (6.32 Å), 0.56 eV higher. Cs1–Li (3.80 Å) and another Cs1–Li (3.80 Å) don't count, since on relaxing one of the two atoms goes back to its own site. Further pairs were relaxed only with that potential, which puts Cs2–Li (5.18 Å), Cs2–Fe (3.82 Å), Fe–K (4.46 Å) and Cs2–Fe (4.03 Å) higher, though it can misrank them, but can't rule out Cs1–Fe (3.98 Å).", "The remaining notes are on the crystal's structure and ground state.", "The magnetic order is undecided, since the lowest states are too close to rank with confidence.", "The gap depends on the order: in r²SCAN+U and on the same k-points, another state, with a net moment of 10.0 μB per formula unit, has a gap that is 0.08 eV narrower."]}, "run_times": {"this_property": ["The learned potential PET-OMat, relaxations of a supercell with an antisite pair, 2 runs (60 atoms): 49 s (1 defect position) and 65 s (10 defect positions) on 16 vCPUs.", "r²SCAN+U relaxation in a fixed cell, 8 runs (60 atoms, 6 k-points, spin-polarised): from 42 s (4 steps) to 2.1 min (25 steps) on 16 vCPUs, summing to 9.2 min.", "r²SCAN+U single point, 3 runs (60 atoms, spin-polarised): from 22 s (6 k-points) to 65 s (20 k-points) on 16 vCPUs (AMD EPYC), summing to 2.5 min.", "r²SCAN+U single point, 2 runs (20 atoms, spin-polarised): 28 s (18 k-points) and 54 s (60 k-points) on 4 vCPUs (AMD EPYC).", "Together these used 3.7 vCPU-hours.", "Its runs, timed or not, include those on the perfect crystal."]}}